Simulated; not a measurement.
{"formula": "Rb2W2O3(O2)4·3H2O", "space_group": "P-1", "property": "elastic stiffness", "method": {"name": "r²SCAN, from the stresses under strains of about 1% with the atoms relaxed, at 0 K", "program": "dft", "known_error": "In our tests of r²SCAN on semiconductors and insulators without moments, the bulk modulus was typically 6% from the measured one (167 crystals), and the shear modulus 4%, mostly too high (57)."}, "notes": ["The constants are the independent ones, in Voigt's notation, with x along a and y in the plane of a and b.", "The first three moduli are a polycrystal's, as Hill's means of Reuss's and Voigt's bounds, and they give the sound speeds and the Debye temperature. The hydrostatic bulk modulus is a single crystal's, in the limit of zero pressure. The minimum conductivity is Cahill's estimate of what vibrations alone would carry in the same solid fully disordered, at high temperature, and isn't the crystal's.", "An elastically stable crystal can still have unstable vibrations.", "The values leave out spin–orbit coupling.", "The remaining notes are on the crystal's structure and ground state.", "In a wide-gap oxide of Ti, V, Nb, Ta, Mo or W, the gap in r²SCAN is typically 0 to 15% below the measured edge of absorption, by our tests."], "structure": {"cell": {"a": 6.384, "b": 8.019, "c": 12.364, "alpha": 104.76, "beta": 92.66, "gamma": 104.47}, "sites": [["Rb", "2i", 0.0967, 0.2635, 0.0397], ["Rb", "2i", 0.2141, 0.2316, 0.3607], ["W", "2i", 0.1852, 0.7014, 0.3739], ["W", "2i", 0.4477, 0.8806, 0.1556], ["O", "2i", 0.0273, 0.163, 0.6533], ["O", "2i", 0.1071, 0.5112, 0.2634], ["O", "2i", 0.1063, 0.2893, 0.5863], ["O", "2i", 0.2157, 0.5952, 0.4965], ["O", "2i", 0.2529, 0.6413, 0.0897], ["O", "2i", 0.2742, 0.012, 0.1462], ["O", "2i", 0.2745, 0.962, 0.5255], ["O", "2i", 0.2783, 0.9396, 0.7701], ["O", "2i", 0.2913, 0.9908, 0.8942], ["O", "2i", 0.3208, 0.3027, 0.8355], ["O", "2i", 0.3749, 0.7152, 0.0063], ["O", "2i", 0.3933, 0.8538, 0.3065], ["O", "2i", 0.4263, 0.6625, 0.4564], ["O", "2i", 0.4217, 0.5937, 0.7456], ["H", "2i", 0.1676, 0.0161, 0.5631], ["H", "2i", 0.2058, 0.2442, 0.7716], ["H", "2i", 0.3313, 0.5118, 0.6782], ["H", "2i", 0.3491, 0.6875, 0.7687], ["H", "2i", 0.3831, 0.4217, 0.8253], ["H", "2i", 0.4034, 0.0049, 0.5818]], "relaxed_in": "r²SCAN", "starting_structure": "a calculated one from the Materials Project"}, "values": {"bulk_modulus_GPa": 24.5, "shear_modulus_GPa": 10.2, "young_modulus_GPa": 26.8, "poisson_ratio": 0.32, "elastically_stable": true, "elastic_constants_GPa": {"C11": 33.2, "C12": 18.6, "C13": 17.2, "C22": 44.9, "C23": 16.2, "C33": 41.2, "C44": 13.1, "C55": 10.7, "C66": 9.1, "C14": 0.3, "C15": -1.7, "C16": -1.9, "C24": 3.6, "C25": 1.3, "C26": 2.1, "C34": -0.5, "C35": -3.2, "C36": -0.3, "C45": -2.0, "C46": -3.1, "C56": -1.0}, "density_g_per_cm3": 4.34, "hydrostatic_bulk_modulus_GPa": 24.2, "bulk_modulus_bounds_GPa": [24.2, 24.8], "shear_modulus_bounds_GPa": [9.2, 11.1], "universal_anisotropy_index": 1.0, "bulk_over_shear_modulus": 2.41, "young_moduli_along_x_y_z_GPa": [21.1, 28.8, 29.9], "linear_compressibilities_along_x_y_z_per_TPa": [18.2, 9.78, 13.3], "longitudinal_sound_speed_km_per_s": 2.96, "transverse_sound_speed_km_per_s": 1.53, "mean_sound_speed_km_per_s": 1.71, "debye_temperature_K": 221, "minimum_lattice_thermal_conductivity_W_per_m_K": 0.63}, "ground_state": {"method": "r²SCAN", "program": "dft", "energy_above_hull_meV_per_atom": 133, "magnetic_order": "none"}, "run_times": {"this_property": ["r²SCAN relaxation in a fixed cell for the elastic constants, 9 runs (48 atoms, 40 k-points): from 51 s (10 steps) to 2.0 min (12 steps) on 16 vCPUs (AMD EPYC), summing to 12 min.", "r²SCAN relaxation in a fixed cell for the elastic constants, 4 runs (48 atoms, 40 k-points): from 5 s (6 steps) to 6 s (9 steps) on one H100 GPU, summing to 22 s.", "Together these used 3.1 vCPU-hours and 22 s of an H100."]}}